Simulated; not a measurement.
{"formula": "Cu2CdSiS4", "space_group": "Pmn2_1", "property": "band gap under pressure", "method": {"name": "r²SCAN, from cells of slightly less and more volume with the shape and atoms relaxed, at 0 K", "program": "dft", "known_error": "In our tests of r²SCAN on nine mostly stiff crystals without moments, the gap's dE/d ln V was on average 1.0 eV from the measured one and its dE/dP 7 meV per GPa, though a soft crystal's error per GPa can be many times that."}, "notes": ["The remaining notes are on the crystal's structure and ground state.", "r²SCAN puts Cu's and Ag's filled d levels too high, so such a compound's gap is typically 0.6 to 1.1 eV too narrow, and can close."], "structure": {"cell": {"a": 7.61, "b": 6.439, "c": 6.241}, "sites": [["Cu", "4b", 0.2485, 0.1752, 0], ["Cd", "2a", 0, 0.3469, 0.4969], ["Si", "2a", 0, 0.6809, 0.9934], ["S", "2a", 0, 0.3589, 0.9041], ["S", "2a", 0, 0.7086, 0.3359], ["S", "4b", 0.2238, 0.8405, 0.8653]], "relaxed_in": "r²SCAN", "starting_structure": "a calculated one from the Materials Project"}, "values": {"gap_slope_with_pressure_meV_per_GPa": 55.2, "gap_slope_with_log_volume_eV": -4.42, "least_direct_gap_slope_with_log_volume_eV": -4.42, "hydrostatic_bulk_modulus_GPa": 80.2}, "ground_state": {"method": "r²SCAN", "program": "dft", "energy_above_hull_meV_per_atom": 0, "band_gap_eV": 1.44, "magnetic_order": "none"}, "notes_on_the_results": {"notes": ["With 2% less and more volume (steps of 0.02 in ln V), and the shape and atoms relaxed, the pressure changes by +1.68 and −1.53 GPa, which is a bulk modulus of 80.2 GPa. Each 1% of volume changes a by 0.32%, b by 0.40% and c by 0.28%.", "The r²SCAN gap changes by +89 meV when squeezed and by −88 meV when stretched, so dE/d ln V is −4.42 eV and dE/dP is 55.2 meV per GPa.", "The gap stays direct, so the least direct gap has nearly the same slope."]}, "run_times": {"this_property": ["r²SCAN relaxation in a fixed cell, 6 runs (16 atoms, 120 k-points): from 20 s (2 steps) to 94 s (6 steps) on 16 vCPUs, summing to 5.0 min.", "r²SCAN single point with band energies, 3 runs (16 atoms, 36 k-points, bands at 47 k-points): 15 to 18 s each on 16 vCPUs (AMD EPYC), summing to 48 s.", "Together these used 93 vCPU-minutes."]}}